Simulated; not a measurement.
{"material": "amorphous SiO₂/largely crystalline HfO₂ with an oxide layer of 75% Sc and 25% Al", "family": "dipole layers between amorphous silica and largely crystalline hafnia", "design": {"dopant": "Sc", "codopant": "Al", "share": 25}, "added_cations_1e14_per_cm2": {"Al": 1.81, "Sc": 5.44}, "method": "Learned potentials made this structure. NEP89 quenched the two films, and PET-MAD relaxed them, and then, with every mass set to 25 u, melted the middle of the stack at 5000 K, held it at 3200 K for 4.5 ps, cooled it to 1400 K in 9 ps and then to 100 K, and relaxed it. r²SCAN at 500 eV (PAW, Γ point, dipole correction) then relaxed it for up to 12 steps, towards 0.12 eV/Å. Atoms tagged 0 stayed where the potentials put them, and those tagged 2 moved as one body. The undoped stacks' and crystalline oxides' values were calculated beforehand in the DFT code, with the same PAW files. A threshold shift is the vacuum step of a blank, which is the same stack with a layer of HfO₂, less this stack's.", "check_against_measurements": "This method missed its check: for six elements, differences between mean shifts were 0.32 V off, where 0.25 was allowed and predicting no change gives 0.44. That supports a large change's direction, and not its size. The other quantities are unchecked. Measured with Al alone, in other stacks: +40 mV for each 10¹⁴/cm² (Suarez-Segovia et al., IEEE Electron Device Letters), and +0.12 V for 0.56 nm of its oxide (Zheng et al., IEEE Transactions on Electron Devices, 2022). Measured with Sc alone, in other stacks: −0.05 V for a whole film of its oxide, with fixed charge taken out (Adachi et al., ECS Transactions 11(4), 157, 2007).", "limits": "There is no silicon channel, gate metal or fixed charge, and the layer was put at the interface by hand. The potentials have no explicit long-range electrostatics. PET-MAD's energies favour large dipoles more than r²SCAN's do, so it probably exaggerates differences between layers. The slab's free faces can set its gap. The melt's height is fixed by an assumed volume for each oxide, which the added thickness mostly repeats.", "note": "This is one small glass. Its step scatters from glass to glass by 0.6 to 1.2 V, depending on the layer, so only the mean of many is a prediction. A state's shares are as the DFT code divides it among the atoms, and another division would give other shares.", "zero_of_the_shifts": "The blank only adds HfO₂ to HfO₂, which should shift nothing, yet its vacuum step lies 0.26 ± 0.05 V from that of the stack with no layer, for an unknown cause. So the zero of these shifts is unsure by about that much, and those from the blank were mostly more negative than the measured ones. This layer's mean shift is negative from the blank and positive from the stack with no layer, so the calculation doesn't show which way it moves a threshold.", "threshold_shift_of_all_cells_V": {"mean": -0.063, "standard_error": 0.067, "cells": 127, "mean_from_the_stack_with_no_layer": 0.198}, "r2SCAN": {"vacuum_step_hafnia_less_silica_eV": -1.571, "slab_gap_eV": 3.788, "highest_filled_state_shares": {"Si": 0.0, "O": 0.95, "Hf": 0.03, "Sc": 0.01, "Al": 0.01}, "lowest_empty_state_shares": {"Si": 0.0, "O": 0.4, "Hf": 0.6, "Sc": 0.0, "Al": 0.0}, "threshold_shift_V": 0.044, "largest_force_left_eV_per_angstrom": 0.082, "dopants": {"Al": {"effective_coordination_number": 3.85, "oxygen_bond_angstrom": 1.763, "share_of_its_oxygens_on_Si": 0.5, "share_of_its_oxygens_on_Hf": 0.5}, "Sc": {"effective_coordination_number": 4.88, "oxygen_bond_angstrom": 2.082, "share_of_its_oxygens_on_Si": 0.24, "share_of_its_oxygens_on_Hf": 0.76}}, "Si_O_Si_bridges": 43, "oxygens_on_one_Si": 10, "O_O_bonds": 0}, "structure_from_the_learned_potentials": {"cell_angstrom": [10.5, 10.5, 29.0], "elements": "Si Si O O Si O Si O Si Si O O O O O O Si O O Si O O Si O O O O O Si O O O O Si O O Si Si O O Si O Si Si O O Si Si O O O O O O Si O O O O O O O Si O O Si O Si Si O O Si O O O Hf Hf O Hf Hf O Hf Hf O O O O O O Hf O O O O O O O O O Hf Hf O O O Hf Hf O O O Hf O O O O Hf O Hf O O Hf Hf O Hf Hf Hf Hf O O O O O Hf O Hf O O O O O Hf O O O Hf O O Sc Sc Sc O O O O O O O Al O O Sc Sc Sc Al O", "tags": "10101111000111100010000110110000000110011110001110101001110001100001000111221222111212212211122122212112111212222121112212112121112222112121112211111111111111111111", "positions_angstrom": [[0.649, 3.44, 12.272], [3.743, 7.962, 6.385], [2.143, 9.214, 11.889], [6.683, 7.696, 8.28], [9.664, 6.204, 11.979], [1.26, 7.8, 9.73], [6.288, 9.729, 12.177], [2.684, 5.598, 9.392], [7.82, 4.75, 7.438], [2.595, 2.684, 7.715], [5.491, 1.182, 6.552], [4.721, 9.26, 12.531], [6.716, 0.46, 13.11], [1.496, 7.65, 17.975], [6.307, 10.033, 10.578], [7.615, 5.301, 8.957], [2.109, 6.927, 8.695], [10.08, 1.79, 8.551], [6.27, 6.673, 10.759], [6.416, 6.373, 9.165], [4.412, 10.348, 8.514], [3.906, 3.559, 8.034], [4.159, 0.345, 6.977], [0.141, 0.184, 12.902], [7.235, 8.475, 12.442], [9.396, 4.462, 7.275], [3.13, 0.665, 13.439], [4.055, 0.679, 10.895], [6.806, 7.455, 6.669], [1.114, 6.364, 7.563], [6.284, 1.548, 9.048], [2.072, 2.208, 9.151], [2.573, 7.153, 5.533], [4.028, 4.717, 9.155], [5.128, 5.672, 8.502], [0.084, 2.567, 11.023], [10.117, 7.94, 9.771], [6.64, 1.864, 7.483], [7.368, 5.939, 6.413], [5.689, 6.627, 13.455], [4.049, 3.917, 14.893], [10.248, 4.748, 12.23], [0.581, 9.96, 11.578], [9.496, 8.738, 6.741], [3.752, 9.564, 6.085], [1.523, 3.654, 7.041], [3.503, 10.294, 12.171], [0.659, 1.761, 9.758], [4.401, 4.276, 10.675], [0.493, 5.216, 5.345], [8.178, 6.146, 12.606], [6.892, 3.44, 7.206], [2.188, 3.741, 11.925], [9.544, 8.254, 8.302], [1.056, 6.641, 5.971], [9.523, 6.577, 10.386], [9.899, 9.084, 10.892], [1.062, 0.319, 10.314], [3.296, 7.754, 7.95], [2.926, 1.389, 6.824], [8.011, 1.134, 7.085], [4.386, 3.976, 13.302], [3.542, 4.602, 12.033], [10.473, 7.84, 5.788], [5.292, 7.533, 6.053], [9.605, 1.288, 7.057], [10.063, 10.273, 6.675], [5.259, 0.454, 9.762], [0.107, 3.94, 6.337], [7.954, 8.522, 6.198], [10.096, 2.412, 5.949], [6.78, 6.915, 12.316], [3.716, 0.673, 17.726], [9.09, 7.082, 18.363], [1.901, 4.055, 21.838], [8.621, 0.554, 23.219], [7.17, 0.691, 15.018], [4.619, 7.56, 21.644], [3.374, 0.556, 23.229], [6.035, 2.305, 22.119], [9.496, 4.327, 18.551], [2.474, 0.428, 19.366], [2.77, 4.18, 19.648], [9.872, 4.058, 21.633], [1.583, 2.299, 19.955], [9.87, 0.557, 21.637], [4.67, 2.309, 23.595], [9.886, 8.476, 16.408], [4.62, 0.56, 21.641], [0.788, 5.806, 22.119], [3.819, 9.072, 19.041], [0.544, 5.87, 16.129], [8.942, 2.0, 19.313], [9.869, 7.557, 21.634], [1.9, 7.558, 21.839], [3.721, 5.903, 19.43], [9.918, 2.308, 23.593], [7.478, 9.307, 23.643], [7.478, 5.802, 23.648], [7.613, 7.689, 19.672], [6.035, 9.306, 22.121], [6.416, 9.312, 20.11], [7.066, 5.763, 20.035], [2.227, 2.306, 23.655], [2.721, 7.559, 19.698], [7.604, 0.568, 19.704], [6.888, 9.2, 15.882], [2.228, 9.307, 23.654], [1.341, 9.266, 20.038], [3.372, 7.556, 23.231], [7.15, 0.556, 21.828], [4.62, 4.063, 21.644], [1.9, 0.556, 21.841], [4.066, 3.001, 18.832], [0.787, 2.306, 22.123], [6.849, 3.661, 17.837], [0.22, 1.022, 14.758], [7.616, 5.797, 15.942], [9.919, 9.302, 23.594], [8.624, 7.552, 23.22], [7.802, 3.874, 19.571], [7.477, 2.304, 23.642], [5.298, 2.239, 17.538], [5.23, 9.454, 17.419], [0.786, 9.305, 22.122], [0.237, 5.83, 18.12], [7.15, 4.056, 21.829], [8.824, 9.472, 19.322], [9.059, 0.311, 15.285], [1.602, 4.177, 17.948], [7.147, 7.554, 21.835], [3.372, 4.056, 23.23], [9.919, 5.803, 23.59], [8.623, 4.053, 23.218], [1.163, 5.867, 20.0], [0.892, 0.476, 18.214], [4.67, 5.807, 23.605], [6.493, 0.615, 18.038], [2.227, 5.807, 23.65], [8.014, 7.634, 16.505], [7.539, 2.601, 15.397], [6.483, 2.324, 20.08], [4.672, 9.308, 23.6], [6.033, 5.804, 22.126], [0.256, 7.217, 12.606], [1.499, 10.187, 15.57], [3.305, 0.578, 15.408], [1.264, 8.028, 15.856], [0.153, 2.49, 18.327], [0.292, 2.456, 16.327], [3.125, 6.168, 12.222], [0.585, 2.897, 13.802], [3.044, 2.717, 15.399], [5.269, 0.836, 15.869], [4.083, 8.616, 16.053], [6.547, 7.844, 17.974], [1.966, 7.435, 12.564], [3.247, 5.294, 15.237], [2.363, 7.767, 14.218], [10.482, 9.177, 18.335], [4.177, 7.097, 14.628], [1.345, 4.034, 15.732], [7.091, 4.135, 16.099], [5.308, 3.786, 15.909]]}, "structure_after_r2SCAN": {"cell_angstrom": [10.5, 10.5, 29.0], "elements": "Si Si O O Si O Si O Si Si O O O O O O Si O O Si O O Si O O O O O Si O O O O Si O O Si Si O O Si O Si Si O O Si Si O O O O O O Si O O O O O O O Si O O Si O Si Si O O Si O O O Hf Hf O Hf Hf O Hf Hf O O O O O O Hf O O O O O O O O O Hf Hf O O O Hf Hf O O O Hf O O O O Hf O Hf O O Hf Hf O Hf Hf Hf Hf O O O O O Hf O Hf O O O O O Hf O O O Hf O O Sc Sc Sc O O O O O O O Al O O Sc Sc Sc Al O", "tags": "10101111000111100010000110110000000110011110001110101001110001100001000111221222111212212211122122212112111212222121112212112121112222112121112211111111111111111111", "positions_angstrom": [[0.697, 3.4, 12.201], [3.743, 7.962, 6.385], [2.216, 9.175, 11.788], [6.683, 7.696, 8.28], [9.718, 6.109, 11.914], [1.264, 7.783, 9.737], [6.337, 9.691, 12.096], [2.685, 5.595, 9.392], [7.82, 4.75, 7.438], [2.595, 2.684, 7.715], [5.491, 1.182, 6.552], [4.778, 9.228, 12.504], [6.791, 0.458, 12.956], [1.579, 7.678, 17.712], [6.312, 9.948, 10.493], [7.615, 5.301, 8.957], [2.109, 6.927, 8.695], [10.08, 1.79, 8.551], [6.292, 6.66, 10.758], [6.416, 6.373, 9.165], [4.412, 10.348, 8.514], [3.906, 3.559, 8.034], [4.159, 0.345, 6.977], [0.272, 0.156, 12.818], [7.294, 8.453, 12.395], [9.396, 4.462, 7.275], [3.134, 0.608, 13.406], [4.106, 0.673, 10.9], [6.806, 7.455, 6.669], [1.114, 6.364, 7.563], [6.284, 1.548, 9.048], [2.072, 2.208, 9.151], [2.573, 7.153, 5.533], [4.028, 4.717, 9.155], [5.128, 5.672, 8.502], [0.174, 2.398, 11.05], [10.118, 7.91, 9.763], [6.64, 1.864, 7.483], [7.368, 5.939, 6.413], [5.797, 6.585, 13.447], [4.147, 3.91, 14.811], [10.164, 4.6, 12.077], [0.649, 9.907, 11.494], [9.496, 8.738, 6.741], [3.752, 9.564, 6.085], [1.523, 3.654, 7.041], [3.55, 10.254, 12.144], [0.682, 1.678, 9.721], [4.453, 4.229, 10.632], [0.493, 5.216, 5.345], [8.254, 6.139, 12.584], [6.892, 3.44, 7.206], [2.196, 3.827, 11.833], [9.544, 8.254, 8.302], [1.056, 6.641, 5.971], [9.546, 6.528, 10.339], [9.917, 9.011, 10.931], [1.055, 0.184, 10.147], [3.296, 7.754, 7.95], [2.926, 1.389, 6.824], [8.011, 1.134, 7.085], [4.44, 3.915, 13.214], [3.606, 4.584, 11.98], [10.473, 7.84, 5.788], [5.292, 7.533, 6.053], [9.605, 1.288, 7.057], [10.063, 10.273, 6.675], [5.28, 0.439, 9.745], [0.107, 3.94, 6.337], [7.954, 8.522, 6.198], [10.096, 2.412, 5.949], [6.855, 6.89, 12.287], [3.924, 0.709, 17.618], [9.179, 7.068, 18.117], [2.042, 4.075, 21.576], [8.761, 0.574, 22.958], [7.288, 0.734, 14.844], [4.76, 7.579, 21.382], [3.514, 0.576, 22.967], [6.175, 2.325, 21.857], [9.623, 4.354, 18.353], [2.614, 0.445, 19.186], [2.898, 4.23, 19.406], [10.012, 4.078, 21.371], [1.747, 2.335, 19.751], [10.011, 0.576, 21.375], [4.81, 2.329, 23.334], [9.934, 8.458, 16.151], [4.76, 0.579, 21.379], [0.928, 5.826, 21.857], [3.93, 9.082, 18.836], [0.642, 5.868, 15.906], [9.088, 2.048, 19.17], [10.009, 7.577, 21.372], [2.041, 7.578, 21.577], [3.828, 5.955, 19.165], [10.059, 2.328, 23.332], [7.619, 9.327, 23.381], [7.618, 5.822, 23.386], [7.734, 7.694, 19.41], [6.175, 9.326, 21.859], [6.547, 9.349, 19.836], [7.174, 5.778, 19.795], [2.368, 2.326, 23.393], [2.807, 7.586, 19.435], [7.776, 0.579, 19.46], [6.98, 9.22, 15.679], [2.369, 9.326, 23.392], [1.446, 9.284, 19.79], [3.513, 7.576, 22.969], [7.29, 0.576, 21.566], [4.76, 4.083, 21.382], [2.04, 0.576, 21.579], [4.202, 3.115, 18.573], [0.928, 2.325, 21.861], [7.065, 3.654, 17.576], [0.358, 0.991, 14.676], [7.736, 5.802, 15.702], [10.06, 9.322, 23.332], [8.764, 7.572, 22.958], [7.93, 3.89, 19.328], [7.617, 2.323, 23.38], [5.469, 2.28, 17.367], [5.426, 9.504, 17.266], [0.927, 9.325, 21.86], [0.336, 5.855, 17.894], [7.291, 4.076, 21.567], [8.969, 9.479, 19.047], [9.174, 0.344, 15.203], [1.7, 4.203, 17.736], [7.287, 7.574, 21.574], [3.513, 4.076, 22.968], [10.059, 5.823, 23.329], [8.763, 4.073, 22.956], [1.276, 5.904, 19.758], [1.048, 0.544, 18.038], [4.81, 5.826, 23.343], [6.732, 0.631, 17.761], [2.367, 5.826, 23.388], [8.094, 7.633, 16.259], [7.679, 2.652, 15.077], [6.571, 2.322, 19.788], [4.812, 9.328, 23.338], [6.173, 5.823, 21.865], [0.386, 7.031, 12.551], [1.564, 10.12, 15.543], [3.441, 0.453, 15.363], [1.273, 7.956, 15.619], [0.295, 2.537, 18.163], [0.397, 2.451, 16.192], [3.286, 6.171, 12.15], [0.703, 2.886, 13.73], [3.16, 2.711, 15.336], [5.406, 0.918, 15.7], [4.224, 8.817, 15.844], [6.639, 7.823, 17.742], [2.071, 7.384, 12.442], [3.373, 5.31, 15.134], [2.492, 7.795, 14.068], [10.628, 9.263, 18.027], [4.285, 7.152, 14.536], [1.456, 4.009, 15.559], [7.233, 4.143, 15.835], [5.449, 3.798, 15.761]]}, "run_times": ["melt and quench of 2 cells with the learned potential PET-MAD, 64 runs (164 atoms): 2,057 to 5,938 s each on 4 vCPUs (AMD EPYC, Intel Xeon).", "r²SCAN relaxation, 128 runs (164 atoms): 103 to 852 s each on 16 vCPUs (AMD EPYC, Intel Xeon).", "HSE06 single point, 4 runs (164 atoms): 403 to 654 s each on 16 vCPUs (AMD EPYC)."]}